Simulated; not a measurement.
{"series": "Core levels of the products of the adsorption of compounds of Al on bare amorphous Al₂O₃", "what_changes": "the ligands", "about": "These values are gathered from the members' own records, and the series may have further members that aren't given here. A pair of members is compared in the methods that have both. The methods disagree on it if two put it in opposite orders, each by more than any stated margin, and it's otherwise too close to tell if one is within that margin. Signs are counted likewise. A percentage is null where the mean size is within the margin. Agreement between methods doesn't show that they're right.", "quantities": [{"quantity": "Al 2p3/2 binding energy from the clean face's vacuum level, in eV", "methods_and_checks": ["Plane-wave PAW DFT in VASP 6.6.1, as the difference of total energies with and without a core hole, corrected on a surface for the hole's periodic images. Each functional takes the same structure, which r²SCAN+rVV10 in our DFT code relaxed, mostly from a learned potential's proposal. Each element's binding energies are tied to one measured line, so the functionals' agreement on their size shows little, and it's their changes between members that test them. The runs have a frozen core, and on our test molecules r²SCAN's 2p shifts of Al, Si, P and S were on average 6 to 7% larger than all-electron PySCF's, by up to 0.6 eV, and some metals' were off by as large a share or more. A small shift whose initial- and final-state parts nearly cancel can be off by a larger one. A member with unlike atoms of an element gives the sort that its note names. Unless the quantity names an element, that atom can be of another element from one member to the next, as the one that binds comes first. Outside metals each face has its own zero, its vacuum level, so a change of binding energy between faces includes that of their potentials, and spectra wouldn't show it as it stands. Members can differ in their site and coverage, and their own records have the known errors."], "members": [{"member": "AlMe2Cl", "note": "2p3/2 of Al in C2H6Al, bonded to 2 C, and to 2 O of the surface; its sort is unchecked against measurements", "r²SCAN": 80.02, "HSE06": 79.98, "PBEsol": 79.86}, {"member": "AlMe3", "note": "2p3/2 of Al in C2H6Al, bonded to 2 C, and to 2 O of the surface; its sort is unchecked against measurements", "r²SCAN": 80.04, "HSE06": 80.0, "PBEsol": 79.87}], "agreement": {"margin": 0.1, "all methods": {"on_each_member's_sign": {"agree": 2, "disagree": 0}, "on_each_pair's_order": {"agree": 0, "disagree": 0, "too_close_to_tell": 1}}, "HSE06 against r²SCAN": {"on_each_member's_sign": {"agree": 2, "disagree": 0}, "on_each_pair's_order": {"agree": 0, "disagree": 0, "too_close_to_tell": 1}, "mean_difference": -0.04, "mean_absolute_difference_as_percent_of_the_mean_size": 0.0, "mean_absolute_difference_in_changes_between_members_as_percent_of_their_mean_size": null}, "PBEsol against r²SCAN": {"on_each_member's_sign": {"agree": 2, "disagree": 0}, "on_each_pair's_order": {"agree": 0, "disagree": 0, "too_close_to_tell": 1}, "mean_difference": -0.165, "mean_absolute_difference_as_percent_of_the_mean_size": 0.2, "mean_absolute_difference_in_changes_between_members_as_percent_of_their_mean_size": null}}}, {"quantity": "shift of the named atom's line from the free molecule's, in eV", "methods_and_checks": ["Plane-wave PAW DFT in VASP 6.6.1, as the difference of total energies with and without a core hole, corrected on a surface for the hole's periodic images. Each functional takes the same structure, which r²SCAN+rVV10 in our DFT code relaxed, mostly from a learned potential's proposal. Each element's binding energies are tied to one measured line, so the functionals' agreement on their size shows little, and it's their changes between members that test them. The runs have a frozen core, and on our test molecules r²SCAN's 2p shifts of Al, Si, P and S were on average 6 to 7% larger than all-electron PySCF's, by up to 0.6 eV, and some metals' were off by as large a share or more. A small shift whose initial- and final-state parts nearly cancel can be off by a larger one. A member with unlike atoms of an element gives the sort that its note names. Unless the quantity names an element, that atom can be of another element from one member to the next, as the one that binds comes first. Outside metals each face has its own zero, its vacuum level, so a change of binding energy between faces includes that of their potentials, and spectra wouldn't show it as it stands. Members can differ in their site and coverage, and their own records have the known errors."], "members": [{"member": "AlMe2Cl", "note": "2p3/2 of Al in C2H6Al, bonded to 2 C, and to 2 O of the surface; counted from free AlMe2Cl's Al bonded to 2 C and Cl; its sort is unchecked against measurements", "r²SCAN": -0.43, "HSE06": -0.45, "PBEsol": -0.51}, {"member": "AlMe3", "note": "2p3/2 of Al in C2H6Al, bonded to 2 C, and to 2 O of the surface; counted from free AlMe3's Al bonded to 3 C; its sort is unchecked against measurements", "r²SCAN": 0.7, "HSE06": 0.7, "PBEsol": 0.55}], "agreement": {"margin": 0.1, "all methods": {"on_each_member's_sign": {"agree": 2, "disagree": 0}, "on_each_pair's_order": {"agree": 1, "disagree": 0}}, "HSE06 against r²SCAN": {"on_each_member's_sign": {"agree": 2, "disagree": 0}, "on_each_pair's_order": {"agree": 1, "disagree": 0}, "mean_difference": -0.01, "mean_absolute_difference_as_percent_of_the_mean_size": 1.8, "mean_absolute_difference_in_changes_between_members_as_percent_of_their_mean_size": 1.8}, "PBEsol against r²SCAN": {"on_each_member's_sign": {"agree": 2, "disagree": 0}, "on_each_pair's_order": {"agree": 1, "disagree": 0}, "mean_difference": -0.115, "mean_absolute_difference_as_percent_of_the_mean_size": 20.4, "mean_absolute_difference_in_changes_between_members_as_percent_of_their_mean_size": 6.2}}}, {"quantity": "C 1s binding energy from the clean face's vacuum level, in eV", "methods_and_checks": ["Plane-wave PAW DFT in VASP 6.6.1, as the difference of total energies with and without a core hole, corrected on a surface for the hole's periodic images. Each functional takes the same structure, which r²SCAN+rVV10 in our DFT code relaxed, mostly from a learned potential's proposal. Each element's binding energies are tied to one measured line, so the functionals' agreement on their size shows little, and it's their changes between members that test them. The runs have a frozen core, and on our test molecules r²SCAN's 2p shifts of Al, Si, P and S were on average 6 to 7% larger than all-electron PySCF's, by up to 0.6 eV, and some metals' were off by as large a share or more. A small shift whose initial- and final-state parts nearly cancel can be off by a larger one. A member with unlike atoms of an element gives the sort that its note names. Unless the quantity names an element, that atom can be of another element from one member to the next, as the one that binds comes first. Outside metals each face has its own zero, its vacuum level, so a change of binding energy between faces includes that of their potentials, and spectra wouldn't show it as it stands. Members can differ in their site and coverage, and their own records have the known errors."], "members": [{"member": "AlMe2Cl", "note": "1s of C in C2H6Al, bonded to 3 H and Al, and to Al of the surface; its sort is unchecked against measurements", "r²SCAN": 290.55, "HSE06": 290.59, "PBEsol": 290.56}, {"member": "AlMe3", "note": "1s of C in CH3, bonded to 3 H, and to Al of the surface; its sort is unchecked against measurements", "r²SCAN": 288.78, "HSE06": 288.83, "PBEsol": 288.87}], "agreement": {"margin": 0.1, "all methods": {"on_each_member's_sign": {"agree": 2, "disagree": 0}, "on_each_pair's_order": {"agree": 1, "disagree": 0}}, "HSE06 against r²SCAN": {"on_each_member's_sign": {"agree": 2, "disagree": 0}, "on_each_pair's_order": {"agree": 1, "disagree": 0}, "mean_difference": 0.045, "mean_absolute_difference_as_percent_of_the_mean_size": 0.0, "mean_absolute_difference_in_changes_between_members_as_percent_of_their_mean_size": 0.6}, "PBEsol against r²SCAN": {"on_each_member's_sign": {"agree": 2, "disagree": 0}, "on_each_pair's_order": {"agree": 1, "disagree": 0}, "mean_difference": 0.05, "mean_absolute_difference_as_percent_of_the_mean_size": 0.0, "mean_absolute_difference_in_changes_between_members_as_percent_of_their_mean_size": 4.5}}}, {"quantity": "shift from the substrate's own line, of a surface atom that the species has changed, in eV", "methods_and_checks": ["Plane-wave PAW DFT in VASP 6.6.1, as the difference of total energies with and without a core hole, corrected on a surface for the hole's periodic images. Each functional takes the same structure, which r²SCAN+rVV10 in our DFT code relaxed, mostly from a learned potential's proposal. Each element's binding energies are tied to one measured line, so the functionals' agreement on their size shows little, and it's their changes between members that test them. The runs have a frozen core, and on our test molecules r²SCAN's 2p shifts of Al, Si, P and S were on average 6 to 7% larger than all-electron PySCF's, by up to 0.6 eV, and some metals' were off by as large a share or more. A small shift whose initial- and final-state parts nearly cancel can be off by a larger one. A member with unlike atoms of an element gives the sort that its note names. Unless the quantity names an element, that atom can be of another element from one member to the next, as the one that binds comes first. Outside metals each face has its own zero, its vacuum level, so a change of binding energy between faces includes that of their potentials, and spectra wouldn't show it as it stands. Members can differ in their site and coverage, and their own records have the known errors."], "members": [{"member": "AlMe2Cl", "note": "1s of surface O bonded to 2 Al, and to Al of the species; its sort is unchecked against measurements", "r²SCAN": 0.41, "HSE06": 0.43, "PBEsol": 0.43}, {"member": "AlMe3", "note": "1s of surface O bonded to 2 Al, and to Al of the species; its sort is unchecked against measurements", "r²SCAN": 0.42, "HSE06": 0.44, "PBEsol": 0.43}], "agreement": {"margin": 0.1, "all methods": {"on_each_member's_sign": {"agree": 2, "disagree": 0}, "on_each_pair's_order": {"agree": 0, "disagree": 0, "too_close_to_tell": 1}}, "HSE06 against r²SCAN": {"on_each_member's_sign": {"agree": 2, "disagree": 0}, "on_each_pair's_order": {"agree": 0, "disagree": 0, "too_close_to_tell": 1}, "mean_difference": 0.02, "mean_absolute_difference_as_percent_of_the_mean_size": 4.8, "mean_absolute_difference_in_changes_between_members_as_percent_of_their_mean_size": null}, "PBEsol against r²SCAN": {"on_each_member's_sign": {"agree": 2, "disagree": 0}, "on_each_pair's_order": {"agree": 0, "disagree": 0, "too_close_to_tell": 1}, "mean_difference": 0.015, "mean_absolute_difference_as_percent_of_the_mean_size": 3.6, "mean_absolute_difference_in_changes_between_members_as_percent_of_their_mean_size": null}}}]}